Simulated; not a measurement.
{"material": "amorphous Sc₀.₇Ca₀.₃O₁.₃₅ on Si", "family": "amorphous insulators on silicon, germanium and other cubic channels", "design": {"channel": "Si", "host": "Sc", "guest": "Ca", "share": 0.3, "nitrogen": 0}, "what": "one periodic stack of amorphous Sc₀.₇Ca₀.₃O₁.₃₅ and Si(001), with two interfaces", "formula": "Ca15Sc36O85Si88", "method": "A stack is periodic, with two abrupt interfaces on Si(001), and has no native oxide, interlayer, hydrogen or fixed charge. The insulator has just enough extra anions to take the electrons of the faces' cut bonds. The insulator was melted and quenched between the faces by the learned potential PET-MAD, with every mass set to 25 u, under restraints that keep the channel whole, its back bonds free of anions, the anions apart and the film unpolarised. Then r²SCAN relaxed it for up to about eight steps at one k-point, with the channel's inner planes held, and lined up the two sides by the potentials at their atoms. The insulator's edges are medians over 6 cells of the glass alone, which PET-MAD quenched and r²SCAN relaxed. They are from PBE0 with 1/ε∞ of exact exchange, in one snapshot of PET-MAD's zero-point and 300 K vibrations. The channel's edges are HSE06's at r²SCAN's lattice, with the valence edge raised as spin–orbit coupling raises r²SCAN's. The code is our DFT code, but for the channel's lattice and spin–orbit shift and the glass's ε∞, which are VASP's.", "check_against_measurements": {"summary": "This method failed its check, against internal photoemission from one group on 12 channels and photoemission from seven groups on silicon. Between channels, a change in the insulator's conduction edge over the channel's valence edge was 0.68 eV off (root mean square), where 0.5 was allowed and predicting no change gives 0.70. A change of insulator was 0.69 eV off for electrons, against 0.64, and 0.87 for holes, against 0.92. Without silica, both were about twice as far off as predicting no change. Against internal photoemission, the conduction edges of insulators other than silica lay 0.5 eV too low on silicon, on average, and 0.5 eV too high on germanium. Barriers for holes were 0.7 eV too high on average, and Al₂O₃'s and HfO₂'s on silicon 0.9 to 2.3 eV too high. Nine of the alloy channels weren't compared, SiGe among them. The channel's gap, which the barrier for electrons subtracts, is unchecked, as are the density, the permittivity and the bonds.", "properties": {}}, "caveats": ["The potential feels no long-range field, and it sets where the ions near the interface end up, and so the interface's dipole. Melting eight pairs again in r²SCAN moved their mean barriers by up to 0.7 eV, and the standard errors leave that out.", "A stack has a gap if r²SCAN gives it over 0.3 eV at its one k-point. The others are averaged in, and the mean is unsound if they are the majority.", "By our own rule, a cell is partly crystallised if its cations' strongest Bragg peak is over half a perfect crystal's. Glassy ones have 0.15 to 0.4 of it, and some lie between.", "The hybrid's gaps of these glasses can miss those of real films by about 2 eV either way. Silica's is 9.9 eV against a measured 8.9 (Afanas'ev and Stesmans, 2000)."], "against_photoemission": "This very pair wasn't compared. In the check's Sc₂O₃ on Si, the insulator's conduction edge over the channel's valence edge is 0.33 eV below one group's measured value, and the barrier for holes is 0.51 eV above what follows from that group's gap of the insulator. This design may miss by another amount.", "this_stack": {"electron_barrier_ev": 1.788, "hole_barrier_ev": 2.854, "r2scan_gap_at_one_k_point_ev": 1.087}, "mean_of_all_stacks": {"electron_barrier_ev": 1.693, "hole_barrier_ev": 2.948, "percent_with_a_gap": 100.0}, "partly_crystallised": false, "strongest_bragg_peak_of_the_cations": 0.237, "mean_atom_of_the_channel_faces": {"bonds_to_insulator_anions": 2.0, "bonds_to_insulator_cations": 0.0, "bonds_along_the_face": 0.0, "share_with_under_four_bonds": 0.0}, "largest_force_left_ev_angstrom": 0.122, "quench_ps": 14.1, "structure_from_learned_potential": {"lattice_angstrom": [[10.88, 0.0, 0.0], [0.0, 10.88, 0.0], [0.0, 0.0, 32.186]], "sites_fractional": [["Si", 0.028, 0.008, 0.428], ["Si", 0.2198, 0.2347, 0.4285], ["Si", 0.0227, 0.5286, 0.422], ["Si", 0.2409, 0.7215, 0.4192], ["Si", 0.514, 0.0104, 0.4249], ["Si", 0.7058, 0.2342, 0.4306], ["Si", 0.5112, 0.5196, 0.4194], ["Si", 0.7226, 0.7447, 0.4218], ["Si", 0.1198, 0.3733, 0.3824], ["Si", 0.3702, 0.1283, 0.3855], ["Si", 0.1297, 0.8733, 0.3813], ["Si", 0.373, 0.6183, 0.3757], ["Si", 0.622, 0.3724, 0.3804], ["Si", 0.8699, 0.1243, 0.3902], ["Si", 0.6199, 0.8807, 0.3787], ["Si", 0.8724, 0.632, 0.3813], ["Si", 0.992, 0.2465, 0.3414], ["Si", 0.2529, 0.0017, 0.3395], ["Si", 0.0001, 0.7533, 0.3385], ["Si", 0.2449, 0.4919, 0.3372], ["Si", 0.4948, 0.2475, 0.3393], ["Si", 0.7541, 0.0049, 0.3402], ["Si", 0.4985, 0.7508, 0.337], ["Si", 0.7514, 0.4993, 0.3389], ["Si", 0.125, 0.125, 0.2958], ["Si", 0.375, 0.375, 0.2958], ["Si", 0.125, 0.625, 0.2958], ["Si", 0.375, 0.875, 0.2958], ["Si", 0.625, 0.125, 0.2958], ["Si", 0.875, 0.375, 0.2958], ["Si", 0.625, 0.625, 0.2958], ["Si", 0.875, 0.875, 0.2958], ["Si", 0.0, 0.0, 0.2535], ["Si", 0.25, 0.25, 0.2535], ["Si", 0.0, 0.5, 0.2535], ["Si", 0.25, 0.75, 0.2535], ["Si", 0.5, 0.0, 0.2535], ["Si", 0.75, 0.25, 0.2535], ["Si", 0.5, 0.5, 0.2535], ["Si", 0.75, 0.75, 0.2535], ["Si", 0.125, 0.375, 0.2113], ["Si", 0.375, 0.125, 0.2113], ["Si", 0.125, 0.875, 0.2113], ["Si", 0.375, 0.625, 0.2113], ["Si", 0.625, 0.375, 0.2113], ["Si", 0.875, 0.125, 0.2113], ["Si", 0.625, 0.875, 0.2113], ["Si", 0.875, 0.625, 0.2113], ["Si", 0.0, 0.25, 0.169], ["Si", 0.25, 0.0, 0.169], ["Si", 0.0, 0.75, 0.169], ["Si", 0.25, 0.5, 0.169], ["Si", 0.5, 0.25, 0.169], ["Si", 0.75, 0.0, 0.169], ["Si", 0.5, 0.75, 0.169], ["Si", 0.75, 0.5, 0.169], ["Si", 0.125, 0.125, 0.1268], ["Si", 0.375, 0.375, 0.1268], ["Si", 0.125, 0.625, 0.1268], ["Si", 0.375, 0.875, 0.1268], ["Si", 0.625, 0.125, 0.1268], ["Si", 0.875, 0.375, 0.1268], ["Si", 0.625, 0.625, 0.1268], ["Si", 0.875, 0.875, 0.1268], ["Si", 0.0039, 1.0, 0.082], ["Si", 0.2539, 0.246, 0.0843], ["Si", 0.0, 0.4991, 0.0863], ["Si", 0.2495, 0.7532, 0.0833], ["Si", 0.5039, 0.9961, 0.0859], ["Si", 0.7539, 0.2497, 0.0839], ["Si", 0.5043, 0.498, 0.0828], ["Si", 0.7514, 0.7479, 0.0836], ["Si", 0.1275, 0.3768, 0.0452], ["Si", 0.385, 0.12, 0.0431], ["Si", 0.1311, 0.8807, 0.037], ["Si", 0.3805, 0.6293, 0.0423], ["Si", 0.6343, 0.3742, 0.0396], ["Si", 0.8842, 0.1322, 0.0401], ["Si", 0.627, 0.8753, 0.0421], ["Si", 0.8783, 0.6203, 0.0427], ["Si", 0.9927, 0.2814, 0.9982], ["Si", 0.2838, 0.9887, 0.9949], ["Si", 0.0249, 0.7213, 0.0013], ["Si", 0.2358, 0.5178, 0.0043], ["Si", 0.5325, 0.2215, 0.0011], ["Si", 0.7411, 0.0169, 0.0022], ["Si", 0.4831, 0.7719, 0.9989], ["Si", 0.7754, 0.4831, 0.9964], ["O", 0.7995, 0.1941, 0.8928], ["Ca", 0.757, 0.5083, 0.468], ["O", 0.727, 0.0684, 0.5346], ["Sc", 0.9044, 0.5892, 0.913], ["O", 0.3334, 0.1308, 0.8269], ["O", 0.9169, 0.5864, 0.5825], ["O", 0.1301, 0.6276, 0.4338], ["Ca", 0.5527, 0.0442, 0.6932], ["Sc", 0.3153, 0.1398, 0.7628], ["Sc", 0.2837, 0.2597, 0.9518], ["O", 0.667, 0.9354, 0.8], ["Sc", 0.5099, 0.0213, 0.822], ["O", 0.525, 0.4483, 0.8673], ["Sc", 0.4072, 0.3063, 0.8368], ["O", 0.4405, 0.597, 0.6749], ["Sc", 0.9019, 0.0803, 0.8547], ["Ca", 0.4429, 0.3921, 0.7099], ["Sc", 0.5639, 0.574, 0.914], ["Sc", 0.2554, 0.4875, 0.7759], ["O", 0.038, 0.0049, 0.6692], ["O", 0.566, 0.8133, 0.7237], ["Sc", 0.6384, 0.3019, 0.6396], ["O", 0.7309, 0.5466, 0.9534], ["O", 0.4406, 0.0065, 0.7598], ["Ca", 0.8515, 0.5697, 0.6535], ["Sc", 0.2935, 0.2197, 0.6405], ["Sc", 0.75, 0.4893, 0.5753], ["O", 0.7731, 0.0312, 0.7156], ["O", 0.8718, 0.7294, 0.8776], ["O", 0.2801, 0.4481, 0.9624], ["Sc", 0.9729, 0.0396, 0.7409], ["O", 0.4858, 0.9495, 0.4703], ["O", 0.5291, 0.0119, 0.8871], ["O", 0.4937, 0.9809, 0.5605], ["Ca", 0.1917, 0.1064, 0.8764], ["O", 0.0787, 0.4276, 0.7759], ["Sc", 0.6808, 0.0647, 0.9133], ["O", 0.5178, 0.8599, 0.6348], ["O", 0.7797, 0.9512, 0.8769], ["O", 0.0509, 0.7233, 0.6504], ["O", 0.6136, 0.117, 0.4422], ["Sc", 0.5441, 0.3933, 0.519], ["Sc", 0.5828, 0.7227, 0.6687], ["Ca", 0.4373, 0.8335, 0.9022], ["O", 0.7903, 0.9633, 0.9581], ["O", 0.0264, 0.2315, 0.8537], ["Sc", 0.7934, 0.2165, 0.5667], ["Ca", 0.1876, 0.8529, 0.5063], ["O", 0.9605, 0.4935, 0.4663], ["Sc", 0.4513, 0.514, 0.6164], ["O", 0.5959, 0.6943, 0.8704], ["O", 0.9626, 0.7418, 0.9562], ["O", 0.9384, 0.8569, 0.7358], ["O", 0.3812, 0.877, 0.9815], ["O", 0.7683, 0.7121, 0.7874], ["Ca", 0.4996, 0.7371, 0.4925], ["O", 0.0652, 0.4919, 0.9068], ["O", 0.6402, 0.3341, 0.5722], ["O", 0.8852, 0.3816, 0.982], ["O", 0.127, 0.1183, 0.4363], ["O", 0.9703, 0.2316, 0.7283], ["Sc", 0.2527, 0.6487, 0.6762], ["Sc", 0.9637, 0.3267, 0.9022], ["Ca", 0.8506, 0.9107, 0.5134], ["O", 0.3431, 0.1492, 0.6979], ["Sc", 0.4129, 0.811, 0.7586], ["O", 0.4391, 0.3444, 0.6394], ["O", 0.6132, 0.2667, 0.7013], ["O", 0.8793, 0.8632, 0.5844], ["O", 0.2092, 0.2024, 0.5803], ["O", 0.3555, 0.3296, 0.7729], ["O", 0.8812, 0.3739, 0.5447], ["O", 0.6909, 0.1322, 0.627], ["O", 0.2764, 0.0225, 0.6328], ["O", 0.3661, 0.7531, 0.5477], ["Ca", 0.8903, 0.5536, 0.7709], ["O", 0.2764, 0.6018, 0.6149], ["O", 0.4526, 0.2305, 0.5198], ["Sc", 0.375, 0.8904, 0.5924], ["O", 0.3979, 0.4606, 0.5536], ["O", 0.385, 0.6265, 0.7749], ["O", 0.4226, 0.8239, 0.8253], ["O", 0.6349, 0.5607, 0.6246], ["O", 0.2565, 0.0668, 0.9529], ["Ca", 0.7134, 0.1953, 0.7606], ["Sc", 0.2213, 0.9837, 0.6926], ["Sc", 0.2463, 0.4912, 0.8972], ["O", 0.7503, 0.7826, 0.4693], ["Sc", 0.0713, 0.3872, 0.7092], ["O", 0.4653, 0.2683, 0.9599], ["O", 0.9006, 0.1015, 0.7942], ["O", 0.8171, 0.3608, 0.631], ["Sc", 0.001, 0.5164, 0.5276], ["O", 0.9483, 0.1504, 0.5946], ["O", 0.476, 0.4813, 0.4659], ["Ca", 0.6995, 0.3455, 0.8502], ["O", 0.1363, 0.2964, 0.6574], ["O", 0.8162, 0.3614, 0.7924], ["O", 0.3127, 0.7593, 0.4607], ["Sc", 0.4333, 0.6292, 0.8361], ["O", 0.2839, 0.2964, 0.8937], ["O", 0.0996, 0.6793, 0.5338], ["Sc", 0.1036, 0.0481, 0.6027], ["O", 0.2305, 0.4994, 0.7115], ["Sc", 0.741, 0.8534, 0.7465], ["Sc", 0.9341, 0.8421, 0.6755], ["Sc", 0.2826, 0.3028, 0.5331], ["O", 0.1602, 0.0489, 0.7489], ["O", 0.9436, 0.5063, 0.7069], ["O", 0.5367, 0.7175, 0.9565], ["Sc", 0.9748, 0.2817, 0.7917], ["O", 0.3698, 0.6324, 0.898], ["O", 0.1531, 0.898, 0.574], ["O", 0.0108, 0.9414, 0.4727], ["O", 0.1351, 0.6228, 0.9918], ["O", 0.1514, 0.4381, 0.5463], ["Sc", 0.5491, 0.0799, 0.5135], ["O", 0.6588, 0.5479, 0.5259], ["O", 0.2957, 0.4834, 0.8368], ["Sc", 0.2638, 0.5981, 0.5541], ["O", 0.5677, 0.2086, 0.8188], ["O", 0.0275, 0.9823, 0.8859], ["O", 0.6147, 0.6338, 0.4304], ["Sc", 0.02, 0.7512, 0.588], ["O", 0.7044, 0.3106, 0.4739], ["O", 0.0664, 0.2496, 0.9554], ["O", 0.6361, 0.1182, 0.9831], ["O", 0.84, 0.4464, 0.8849], ["O", 0.7684, 0.7552, 0.6775], ["Ca", 0.6797, 0.9495, 0.5967], ["Sc", 0.9109, 0.8742, 0.9144], ["Ca", 0.8747, 0.169, 0.6638], ["O", 0.2844, 0.814, 0.7074], ["Sc", 0.7257, 0.7942, 0.8395], ["Ca", 0.0371, 0.3407, 0.5979], ["O", 0.2449, 0.2912, 0.4732]]}, "structure_after_r2scan": {"lattice_angstrom": [[10.88, 0.0, 0.0], [0.0, 10.88, 0.0], [0.0, 0.0, 32.186]], "sites_fractional": [["Si", 0.0258, 0.0099, 0.4264], ["Si", 0.2179, 0.2362, 0.4282], ["Si", 0.0198, 0.5318, 0.422], ["Si", 0.2346, 0.7282, 0.4166], ["Si", 0.5157, 0.0141, 0.423], ["Si", 0.7046, 0.2396, 0.4289], ["Si", 0.5074, 0.5207, 0.4189], ["Si", 0.7202, 0.7436, 0.4193], ["Si", 0.1185, 0.376, 0.3829], ["Si", 0.368, 0.1298, 0.3856], ["Si", 0.1246, 0.8773, 0.3791], ["Si", 0.3693, 0.6203, 0.3755], ["Si", 0.6182, 0.3741, 0.3795], ["Si", 0.8684, 0.1277, 0.3901], ["Si", 0.6198, 0.8832, 0.3773], ["Si", 0.8705, 0.6315, 0.3803], ["Si", 0.9932, 0.2475, 0.3412], ["Si", 0.2528, 0.0027, 0.3388], ["Si", 0.9989, 0.7522, 0.3376], ["Si", 0.244, 0.4919, 0.337], ["Si", 0.4935, 0.2465, 0.3387], ["Si", 0.7552, 0.0066, 0.3395], ["Si", 0.498, 0.75, 0.3368], ["Si", 0.75, 0.4987, 0.3383], ["Si", 0.125, 0.125, 0.2958], ["Si", 0.375, 0.375, 0.2958], ["Si", 0.125, 0.625, 0.2958], ["Si", 0.375, 0.875, 0.2958], ["Si", 0.625, 0.125, 0.2958], ["Si", 0.875, 0.375, 0.2958], ["Si", 0.625, 0.625, 0.2958], ["Si", 0.875, 0.875, 0.2958], ["Si", 0.0, 0.0, 0.2535], ["Si", 0.25, 0.25, 0.2535], ["Si", 0.0, 0.5, 0.2535], ["Si", 0.25, 0.75, 0.2535], ["Si", 0.5, 0.0, 0.2535], ["Si", 0.75, 0.25, 0.2535], ["Si", 0.5, 0.5, 0.2535], ["Si", 0.75, 0.75, 0.2535], ["Si", 0.125, 0.375, 0.2113], ["Si", 0.375, 0.125, 0.2113], ["Si", 0.125, 0.875, 0.2113], ["Si", 0.375, 0.625, 0.2113], ["Si", 0.625, 0.375, 0.2113], ["Si", 0.875, 0.125, 0.2113], ["Si", 0.625, 0.875, 0.2113], ["Si", 0.875, 0.625, 0.2113], ["Si", 0.0, 0.25, 0.169], ["Si", 0.25, 0.0, 0.169], ["Si", 0.0, 0.75, 0.169], ["Si", 0.25, 0.5, 0.169], ["Si", 0.5, 0.25, 0.169], ["Si", 0.75, 0.0, 0.169], ["Si", 0.5, 0.75, 0.169], ["Si", 0.75, 0.5, 0.169], ["Si", 0.125, 0.125, 0.1268], ["Si", 0.375, 0.375, 0.1268], ["Si", 0.125, 0.625, 0.1268], ["Si", 0.375, 0.875, 0.1268], ["Si", 0.625, 0.125, 0.1268], ["Si", 0.875, 0.375, 0.1268], ["Si", 0.625, 0.625, 0.1268], ["Si", 0.875, 0.875, 0.1268], ["Si", 0.0042, 0.9993, 0.0821], ["Si", 0.2538, 0.246, 0.0842], ["Si", 0.9995, 0.499, 0.0863], ["Si", 0.2493, 0.7526, 0.0834], ["Si", 0.5039, 0.9957, 0.0856], ["Si", 0.7542, 0.2494, 0.0839], ["Si", 0.5043, 0.4975, 0.083], ["Si", 0.7519, 0.7469, 0.0836], ["Si", 0.1266, 0.3762, 0.045], ["Si", 0.3835, 0.1199, 0.0426], ["Si", 0.1299, 0.8788, 0.0366], ["Si", 0.3793, 0.6272, 0.0425], ["Si", 0.633, 0.3728, 0.0395], ["Si", 0.884, 0.1312, 0.0399], ["Si", 0.6265, 0.873, 0.0418], ["Si", 0.8774, 0.6185, 0.042], ["Si", 0.9923, 0.2802, 0.998], ["Si", 0.2834, 0.986, 0.9952], ["Si", 0.0252, 0.7178, 0.001], ["Si", 0.2347, 0.5169, 0.0041], ["Si", 0.5318, 0.2207, 0.0005], ["Si", 0.7397, 0.0158, 0.0028], ["Si", 0.4815, 0.7694, 0.9993], ["Si", 0.7754, 0.4792, 0.9963], ["O", 0.7961, 0.1924, 0.8936], ["Ca", 0.7546, 0.5199, 0.4684], ["O", 0.7203, 0.0632, 0.5341], ["Sc", 0.9019, 0.5858, 0.9133], ["O", 0.3307, 0.1219, 0.8285], ["O", 0.9154, 0.5693, 0.5829], ["O", 0.1258, 0.6335, 0.433], ["Ca", 0.5482, 0.0308, 0.6956], ["Sc", 0.312, 0.1299, 0.7646], ["Sc", 0.2851, 0.2562, 0.9533], ["O", 0.6659, 0.9303, 0.7998], ["Sc", 0.5066, 0.0141, 0.8238], ["O", 0.5232, 0.4465, 0.8663], ["Sc", 0.404, 0.2989, 0.8382], ["O", 0.4511, 0.5773, 0.6784], ["Sc", 0.9002, 0.0771, 0.8567], ["Ca", 0.4431, 0.373, 0.7113], ["Sc", 0.5615, 0.5685, 0.9151], ["Sc", 0.2544, 0.4786, 0.777], ["O", 0.0395, 0.9932, 0.6702], ["O", 0.5638, 0.8107, 0.7232], ["Sc", 0.6371, 0.2835, 0.6406], ["O", 0.7284, 0.5403, 0.9529], ["O", 0.4406, 0.0003, 0.7611], ["Ca", 0.8552, 0.5638, 0.6542], ["Sc", 0.2934, 0.2087, 0.6413], ["Sc", 0.7501, 0.4749, 0.5767], ["O", 0.7812, 0.0168, 0.7159], ["O", 0.8697, 0.7264, 0.8776], ["O", 0.2806, 0.4451, 0.9624], ["Sc", 0.9746, 0.027, 0.7438], ["O", 0.4897, 0.9492, 0.4679], ["O", 0.5274, 0.0045, 0.8879], ["O", 0.4866, 0.9656, 0.5584], ["Ca", 0.1888, 0.1015, 0.8791], ["O", 0.0771, 0.419, 0.7765], ["Sc", 0.6778, 0.062, 0.9142], ["O", 0.5139, 0.8374, 0.632], ["O", 0.7763, 0.9484, 0.8774], ["O", 0.0262, 0.7154, 0.6479], ["O", 0.6138, 0.1213, 0.4403], ["Sc", 0.5456, 0.389, 0.518], ["Sc", 0.5844, 0.711, 0.6694], ["Ca", 0.4358, 0.8268, 0.9033], ["O", 0.7888, 0.9622, 0.9585], ["O", 0.0237, 0.2275, 0.8548], ["Sc", 0.7918, 0.2028, 0.569], ["Ca", 0.1746, 0.838, 0.5066], ["O", 0.959, 0.4943, 0.4665], ["Sc", 0.4577, 0.5014, 0.617], ["O", 0.5938, 0.689, 0.8715], ["O", 0.9605, 0.7374, 0.9559], ["O", 0.9397, 0.8431, 0.7393], ["O", 0.3811, 0.8749, 0.9811], ["O", 0.7613, 0.7009, 0.7885], ["Ca", 0.4839, 0.7417, 0.4903], ["O", 0.0618, 0.4882, 0.9065], ["O", 0.6376, 0.3227, 0.5729], ["O", 0.8848, 0.3789, 0.9803], ["O", 0.1249, 0.1196, 0.4352], ["O", 0.9742, 0.219, 0.7299], ["Sc", 0.2744, 0.6347, 0.68], ["Sc", 0.9588, 0.3242, 0.9031], ["Ca", 0.8436, 0.9099, 0.5096], ["O", 0.3407, 0.1389, 0.699], ["Sc", 0.4138, 0.8053, 0.7605], ["O", 0.4401, 0.331, 0.6401], ["O", 0.6115, 0.2442, 0.7023], ["O", 0.8599, 0.8452, 0.5768], ["O", 0.211, 0.1915, 0.5813], ["O", 0.3532, 0.3196, 0.7743], ["O", 0.8824, 0.3565, 0.5462], ["O", 0.6911, 0.1162, 0.6264], ["O", 0.2781, 0.0091, 0.6332], ["O", 0.3524, 0.7459, 0.5451], ["Ca", 0.8869, 0.5443, 0.7716], ["O", 0.2908, 0.6036, 0.6176], ["O", 0.4515, 0.2267, 0.5187], ["Sc", 0.3702, 0.8752, 0.5923], ["O", 0.3981, 0.4544, 0.5548], ["O", 0.3812, 0.6211, 0.7757], ["O", 0.4238, 0.8186, 0.8261], ["O", 0.6374, 0.552, 0.625], ["O", 0.2555, 0.0632, 0.9528], ["Ca", 0.7123, 0.178, 0.763], ["Sc", 0.2218, 0.9735, 0.6935], ["Sc", 0.2433, 0.4853, 0.8981], ["O", 0.7531, 0.7734, 0.4672], ["Sc", 0.0714, 0.3759, 0.7106], ["O", 0.468, 0.2678, 0.9585], ["O", 0.8995, 0.0925, 0.7959], ["O", 0.814, 0.3452, 0.6318], ["Sc", 0.9996, 0.5001, 0.5287], ["O", 0.9478, 0.1356, 0.5964], ["O", 0.4744, 0.4867, 0.4663], ["Ca", 0.6969, 0.3419, 0.8505], ["O", 0.1357, 0.2844, 0.6582], ["O", 0.8127, 0.3509, 0.792], ["O", 0.3053, 0.7735, 0.4575], ["Sc", 0.4327, 0.62, 0.8373], ["O", 0.2838, 0.2916, 0.8946], ["O", 0.0952, 0.6644, 0.5349], ["Sc", 0.1047, 0.0379, 0.6043], ["O", 0.234, 0.4839, 0.7123], ["Sc", 0.7388, 0.8425, 0.7479], ["Sc", 0.9294, 0.8351, 0.679], ["Sc", 0.2829, 0.2958, 0.534], ["O", 0.1614, 0.0337, 0.7502], ["O", 0.9414, 0.4927, 0.7078], ["O", 0.5335, 0.7122, 0.9569], ["Sc", 0.9727, 0.2736, 0.7928], ["O", 0.3676, 0.6264, 0.8979], ["O", 0.1396, 0.8878, 0.5741], ["O", 0.0084, 0.9393, 0.4704], ["O", 0.1362, 0.6216, 0.9895], ["O", 0.1516, 0.4276, 0.5495], ["Sc", 0.5442, 0.0736, 0.5137], ["O", 0.6618, 0.537, 0.5275], ["O", 0.294, 0.4757, 0.8376], ["Sc", 0.2608, 0.5884, 0.5572], ["O", 0.5653, 0.2012, 0.8204], ["O", 0.0242, 0.9783, 0.8875], ["O", 0.6099, 0.6359, 0.428], ["Sc", 0.0035, 0.7417, 0.5863], ["O", 0.7021, 0.3186, 0.4717], ["O", 0.0655, 0.2466, 0.9552], ["O", 0.635, 0.116, 0.9831], ["O", 0.8379, 0.4448, 0.8837], ["O", 0.7659, 0.7454, 0.6798], ["Ca", 0.6727, 0.9335, 0.5943], ["Sc", 0.9064, 0.8707, 0.9154], ["Ca", 0.8753, 0.1559, 0.6659], ["O", 0.2893, 0.805, 0.708], ["Sc", 0.7237, 0.7882, 0.8407], ["Ca", 0.0349, 0.3263, 0.5991], ["O", 0.242, 0.2917, 0.4735]]}, "definitions": "The barrier for holes is the channel's valence edge less the insulator's, and that for electrons is the insulator's conduction edge less the channel's. By our own rule, the glass's valence edge passes over one filled level for every 20 anions, which in oxides usually puts it 0.2 to 0.7 eV under the highest, and with nitrogen can put it further. Its conduction edge passes over up to as many empty levels that are spread over fewer than ten atoms.", "run_times": ["r²SCAN and HSE06 on the channel's crystal in our DFT code (8 atoms): 26 s on 16 vCPUs (Intel Xeon).", "melt, quench and vibrations of the glass with PET-MAD, 6 runs (108 atoms): 1,575 to 2,418 s each on 4 vCPUs (AMD EPYC, Intel Xeon).", "r²SCAN relaxation of the glass in our DFT code, 6 runs (108 atoms): 128 to 762 s each on 16 vCPUs (AMD EPYC, Intel Xeon).", "levels of the glass in our DFT code, once with HSE06 and twice with dielectric-dependent PBE0, 6 runs (108 atoms): 433 to 566 s each on 16 vCPUs (AMD EPYC, Intel Xeon).", "melt and quench of the insulator on the channel with PET-MAD, 10 runs (224 atoms): 465 to 1,278 s each on 16 vCPUs (AMD EPYC, Intel Xeon).", "r²SCAN relaxation of the stack in our DFT code, 10 runs (224 atoms): 118 to 238 s each on 16 vCPUs (AMD EPYC, Intel Xeon)."]}